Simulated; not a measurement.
{"formula": "ZnGeO3", "space_group": "R3c", "property": "core-level binding energy in X-ray photoemission", "of": {"line": "Ge 3d5/2"}, "method": {"name": "HSE06 without the valence electrons' spin–orbit coupling, with a core electron taken out of one atom in a supercell of 80 atoms, and the valence electrons relaxed (ΔSCF)", "program": "dft", "known_error": "In our tests without moments, this calculation in HSE06 put 15 measured lines of elements past Ti too low by 0.4 to 2.8 eV, so only differences between one element's crystals should be set against measurements."}, "notes": ["The hole leaves the supercell charged. The DFT code adds 0.53 eV for its periodic images, with the electrons' permittivity of 4.2 to 4.3 that it gives in r²SCAN.", "Counted from the valence band's top, an energy tells as much of that top as of the atom's charge, and a spectrum that is counted from the Fermi level would lie higher.", "The energies are the calculation's own, with no measured line to set their scale. In the supercell, the DFT code's search for a lower state of the electrons was off. Satellites, vibrations and surfaces are left out.", "The remaining notes are on the crystal's structure and ground state.", "The gap of an oxide of Zn, Cd, In or tetravalent Sn in r²SCAN is often half the real one."], "values": {"binding_energy_from_the_valence_band_top_eV": 28.64, "counted_from": "the valence band's top"}, "structure": {"cell": {"a": 5.016, "c": 13.051}, "sites": [["Zn", "6a", 0, 0, 0], ["Ge", "6a", 0, 0, 0.2238], ["O", "18b", 0.0542, 0.345, 0.2967]], "relaxed_in": "r²SCAN", "starting_structure": "a calculated one from the Open Quantum Materials Database"}, "ground_state": {"method": "r²SCAN", "program": "dft", "energy_above_hull_meV_per_atom": 81, "magnetic_order": "none"}, "notes_on_the_results": {"notes": ["The same calculation in plain r²SCAN gives 30.36 eV. Part of that difference is the core's own, and alike in all of the element's crystals.", "The remaining notes are on the crystal's structure and ground state.", "Another structure of this formula, one from the Materials Project in space group R-3, lies 65 meV per atom below the crystal."]}, "run_times": {"this_property": ["HSE06 single point (10 atoms, 72 k-points): 12 s on 16 vCPUs (AMD EPYC).", "r²SCAN DFPT permittivity and Born charges with their ground state (10 atoms, 6×6×6 k-mesh, 6×6×6 k-mesh for the density and further k-points of its own for the field's response): 6 s on 16 vCPUs (AMD EPYC).", "pydefect, image-charge correction: 2 s on 4 vCPUs (AMD EPYC).", "HSE06 ΔSCF core-level binding energy from a ground state and a spin-polarised core-hole run (80 atoms, 9 k-points): 14 min on 16 vCPUs (AMD EPYC).", "r²SCAN single point (10 atoms, 72 k-points): 6 s on 4 vCPUs (Intel Xeon).", "r²SCAN ΔSCF core-level binding energy from a ground state and a spin-polarised core-hole run (80 atoms, 9 k-points): 42 s on 16 vCPUs (AMD EPYC).", "Together these used 4.0 vCPU-hours."]}}